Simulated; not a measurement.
{"formula": "PuB2C", "space_group": "R-3m", "property": "magnetic ground state among collinear orders", "method": {"name": "r²SCAN", "program": "dft", "known_error": "On compounds of Ce, Yb and the actinides in our tests, it told rightly whether a magnet has a net moment or is an antiferromagnet in 29 of 41, and gave moments to 30 of 43 that have no magnetic order."}, "notes": ["The moments are spins alone, and a site's is that within a sphere whose radius is about 0.4 of its atom's shortest bond.", "A label such as Pu1 counts that element's sites, in the structure's order.", "The values with spin–orbit coupling rest on a further run, with no atom moved and the spins started along c. All the others leave it out.", "The polarisation is averaged over about 0.1 eV.", "A partly filled 5f shell has several states in r²SCAN, and a calculation can end in one that is up to 0.1 eV per atom above the lowest, with another gap and another ranking of the magnetic orders. In our tests, r²SCAN's volumes for metals with moments on plutonium ran from 6% too small to 10% too large.", "The moments on plutonium are the spins alone, without the orbital moment, which opposes the spin and is usually as large or larger. The real moments on plutonium, and their order, may be quite different, and in many such metals they vanish. With five 5f electrons plutonium's real moment is about 1 μB at most, and with six it is zero, so a larger spin here doesn't mean a larger real moment.", "The fillings of the 5f orbitals in these states weren't compared, so some of the difference between them may not be a coupling of the spins.", "DFT can miss strong correlation in the 5f bands of plutonium, so the real states at the Fermi level may be quite different.", "r²SCAN can give a metal moments that are too large, or that the real one lacks, and can choose the wrong order."], "caution": "Some of these results are doubtful; see the notes after them.", "values": {"magnetic_order": "ferrimagnetic", "kind_of_order_is_decided_in_this_method": false, "net_moment_μB_per_formula_unit": 1.73, "magnetisation_T": 0.44, "site_moments_μB": {"Pu1": 4.49, "Pu2": [4.28, -4.14]}, "spin_polarisation_at_fermi_level_percent": 34, "with_spin_orbit": {"sizes_of_spin_moments_μB": {"Pu": {"from": 3.89, "to": 4.21}}, "net_spin_moment_μB_per_formula_unit": 1.6}, "without_it_on_the_same_k_points": {"sizes_of_spin_moments_μB": {"Pu": {"from": 4.14, "to": 4.49}}, "net_spin_moment_μB_per_formula_unit": 1.73}, "list_of_orders": [{"order": "the ground state's order (spins opposed in half of the Pu1–Pu2 pairs at 3.42 Å, half at 3.81 Å and all of the Pu2–Pu2 pairs at 4.14 Å)", "energy_meV_per_magnetic_atom": -41}, {"order": "spins opposed in all of the Pu1–Pu2 pairs at 3.42 Å, 1/3 at 3.81 Å and none of the Pu2–Pu2 pairs at 4.14 Å", "energy_meV_per_magnetic_atom": -36}, {"order": "spins opposed in none of the Pu1–Pu2 pairs at 3.42 Å, all at 3.81 Å and all of the Pu2–Pu2 pairs at 4.14 Å", "energy_meV_per_magnetic_atom": -25}, {"order": "parallel spins", "energy_meV_per_magnetic_atom": 0}]}, "structure": {"cell": {"a": 6.586, "c": 11}, "sites": [["Pu", "3a", 0, 0, 0], ["Pu", "6c", 0, 0, 0.3105], ["B", "18g", 0.2738, 0, 0.5], ["C", "9d", 0.5, 0, 0.5]], "relaxed_in": "r²SCAN", "starting_structure": "a calculated one from the Materials Project"}, "measured": ["Measurements find no magnetic order, down to 2 K, by magnetic susceptibility and heat capacity, on a polycrystal (Klimczuk et al., arXiv:1512.04141, 2015)."], "ground_state": {"method": "r²SCAN", "program": "dft", "energy_above_hull_meV_per_atom": 0}, "notes_on_the_results": {"notes": ["By their coarse meshes of k-points, the list's energies can be several meV off.", "The magnetic order is undecided, since most of the net moment is that of Pu spins, alone or in chains or layers, on which the other spins' couplings largely cancel, and no order was obtained that differs only in that these alternate. The values are for the one that ends lowest. Spins are opposed in half of the Pu1–Pu2 pairs at 3.42 Å and in half at 3.81 Å.", "This is the lowest state found from ten collinear starts. The list's distances and energies, per Pu, are from rougher runs with fewer k-points, on the structure relaxed from parallel spins. With the two compared states relaxed and with the full k-points, this state lies 42 meV per Pu below parallel spins. The list leaves out further states, from −22 up.", "In its magnetic order, a distortion shifts atoms by up to 0.01 Å, which is averaged out in the structure that is given."]}}